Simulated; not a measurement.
{"title": "The residual resistivity of Mo2N (fcc metal with ordered N in half of its octahedral holes) with Si on sites of Mo, 3.1 for each 100 of all its sites, which is 5% of its Mo sites", "composition, at.%": {"Mo": 63.5, "N": 33.3, "Si": 3.1}, "the perfect crystal": "Mo2N (fcc metal with ordered N in half of its octahedral holes), I4_1/amd (141)", "series": ["The residual resistivity of Mo2N (fcc metal with ordered N in half of its octahedral holes) with Si on sites of Mo", "The residual resistivity of Mo2N (fcc metal with ordered N in half of its octahedral holes) with defects, about 3 for each 100 of all the crystal's sites", "The residual resistivity of nitrides with Si on sites of the other element, about 3 for each 100 of all the crystal's sites"], "method": "The Kubo–Greenwood formula, summed by our own script on the levels and velocities of plane-wave PAW DFT in VASP 6.6.1, in r²SCAN, PBEsol and LDA, all on structures that PBEsol relaxed at 520 eV on 2×2×2 k-points. Each method has one self-consistent run on each cell, on 8 other inequivalent k-points, at 400 eV, with a Gaussian smearing of 0.1 eV and the PBE PAW datasets N, Si and Mo. The runs have no spin, and no moments were tried. A periodic cell conducts perfectly by itself, so each one's conductivity, as a mean over directions, was summed with an added scattering rate η of 0.1 to 0.5 eV (a Lorentzian's half width), and fitted to 1/(ρ + aη) + cη. The result is the cells' mean ρ, and the extrapolation is our own. The atoms are at rest, so it leaves out phonons, as well as grain boundaries, surfaces, spin–orbit coupling and localisation beyond the cell.", "structures found by": "Three supercells of different shapes each had 128 Mo and 64 N sites. In each, 6 random Mo atoms were replaced by Si. Each cell was shaken and relaxed on the learned potential PET-MAD, and PBEsol then relaxed its atoms and its cell. The disorder is frozen in, and wasn't annealed. We didn't calculate whether the crystal would hold so much, or would hold it in this form, so a real film may instead have other defects, clusters or a second phase.", "our tests": "We compared about 680 of our results with about 3 defects for each 100 sites, in PBEsol, with the dilute limit by another method and program, which they needn't match exactly. In hosts with ample carriers, about 530 defects with no spin gave a median of 0.99 times that limit, with four fifths between 0.78 and 1.22 times, and all between 0.3 and 2.5. Another 70 weak scatterers, whose limit is under 5 µΩ·cm, gave 0.8 to 2.3 times, and 34 that were run with spin 0.2 to 1.9. In semimetals and other hosts with few carriers, 46 gave 0.1 to 3.3 times. That leaves out the cases that we call unresolved and ten whose guests lay in another place, and no larger amount was compared. The functionals share these errors, so their spread is no bound on them.", "lab check": "This method narrowly passed its lab check on crystals. r²SCAN (or PBEsol, for three with moments) was off by a factor of 1.32 on average, where our limit for passing is 1.35, against the measured residual resistivities of 21 crystals with 2 to 26% of vacancies or solutes. It gave 0.6 to 1.3 times the measured value, but 3.5 times for one nitride whose perfect crystal is unstable. It put in the right order all ten pairs that differ only in amount, and whose measured values differ by over 20%. None had interstitials or exchanged atoms, and none was of NiAl, TiN, Ru, Mo, Rh or Ir.", "doubts": ["Some of these results are doubtful; see the notes after them."], "results": {"r²SCAN": {"the residual resistivity, in µΩ·cm": 79.7, "the same from each cell alone, µΩ·cm": [79.2, 73.2, 86.8], "the same from η of 0.2 to 0.6 eV, µΩ·cm": 81.9, "the same for the perfect crystal, which should give zero, µΩ·cm": 6.6, "states at the Fermi level, per eV and atom": 0.53, "the perfect crystal's states there": 0.51}, "PBEsol": {"the residual resistivity, in µΩ·cm": 78.0, "the same from each cell alone, µΩ·cm": [76.8, 72.2, 85.0], "the same from η of 0.2 to 0.6 eV, µΩ·cm": 80.4, "the same for the perfect crystal, which should give zero, µΩ·cm": 7.0, "states at the Fermi level, per eV and atom": 0.57, "the perfect crystal's states there": 0.54}, "LDA": {"the residual resistivity, in µΩ·cm": 77.9, "the same from each cell alone, µΩ·cm": [76.6, 72.1, 85.0], "the same from η of 0.2 to 0.6 eV, µΩ·cm": 80.3, "the same for the perfect crystal, which should give zero, µΩ·cm": 7.0, "states at the Fermi level, per eV and atom": 0.57, "the perfect crystal's states there": 0.54}}, "the methods' range, as % of their mean": 2, "the resistivity over the number of defects for each 100 of all the sites, µΩ·cm": {"r²SCAN": 26, "PBEsol": 25, "LDA": 25}, "each element's rough share of the states at the Fermi level within the atoms' spheres, in r²SCAN, %": {"Mo": 94, "N": 5, "Si": 0}, "the relaxed cells, in PBEsol": {"density, g/cm³": 9.39, "the perfect crystal's density, g/cm³": 9.58, "swelling over the perfect crystal with as many sites, % by volume (unsure by 0.5 points or more)": -1.0, "the largest principal strain of any cell against the perfect crystal, at equal volumes, % (unsure by up to 2 points)": 2.0, "rms move of the atoms from their sites, Å": 0.14, "shortest and typical distance from an atom of the first element to the nearest of the second, Å": {"Si–Si": [2.69, 4.18], "Si–N": [1.77, 1.84], "Si–Mo": [2.46, 2.5], "N–N": [2.51, 2.76], "N–Mo": [2.03, 2.08], "Mo–Mo": [2.6, 2.74]}}, "the first cell": {"vectors, Å": [[-6.304, -10.538, -3.995], [10.504, -6.328, -3.977], [2.116, -6.325, 11.965]], "atoms, Å": [["N", 2.07, -14.83, -4.07], ["N", 2.1, -12.5, -1.92], ["N", 2.12, -18.95, 4.08], ["N", 2.13, -16.85, 5.91], ["N", 4.24, -16.88, 0.71], ["N", 4.25, -14.71, 1.98], ["N", 6.23, -14.78, -3.98], ["N", 6.29, -12.64, -1.94], ["N", 6.3, -18.95, 4.08], ["N", 6.29, -16.85, 5.9], ["N", -4.17, -12.56, 0.0], ["N", 6.33, -16.87, -2.12], ["N", -2.1, -10.54, -3.73], ["N", -2.11, -8.45, -1.99], ["N", -2.09, -14.73, 3.88], ["N", -2.12, -12.65, 5.94], ["N", 0.05, -12.74, 0.05], ["N", 0.01, -10.55, 1.67], ["N", 2.07, -10.66, -3.77], ["N", 2.09, -8.43, -2.54], ["N", 2.13, -14.75, 4.11], ["N", 2.09, -12.62, 5.91], ["N", 4.24, -12.73, -0.03], ["N", 4.21, -10.53, 2.1], ["N", 6.28, -10.54, -3.97], ["N", 6.29, -8.45, -1.88], ["N", 6.31, -14.76, 4.16], ["N", 6.32, -12.68, 5.98], ["N", 8.44, -12.68, 0.0], ["N", 8.45, -10.54, 2.1], ["N", -2.16, -10.53, 4.0], ["N", 8.48, -14.76, 1.9], ["N", -0.16, -8.49, -0.07], ["N", 0.01, -6.31, 1.93], ["N", -0.01, -12.62, 7.99], ["N", -0.01, -10.56, 9.89], ["N", 2.12, -10.54, 3.89], ["N", 2.09, -8.41, 5.27], ["N", 4.28, -8.46, -0.01], ["N", 4.21, -6.34, 1.9], ["N", 4.19, -12.53, 8.1], ["N", 2.08, -4.28, -2.02], ["N", 6.32, -10.54, 4.02], ["N", 6.26, -8.42, 5.96], ["N", 8.44, -8.45, -0.05], ["N", 2.12, -16.84, -2.01], ["N", 8.41, -12.65, 7.93], ["N", 6.3, -4.22, -1.93], ["N", 10.52, -10.48, 3.97], ["N", 4.19, -19.11, 1.92], ["N", 0.0, -4.26, 0.06], ["N", -0.01, -2.11, 2.05], ["N", 0.0, -8.43, 8.04], ["N", 10.51, -12.75, 6.03], ["N", 2.15, -6.22, 4.02], ["N", 2.14, -4.27, 6.02], ["N", 4.2, -4.24, 0.02], ["N", -2.1, -12.69, -2.07], ["N", 4.21, -8.38, 8.01], ["N", -2.11, -16.88, 6.1], ["N", 0.09, -16.9, 0.09], ["N", 0.01, -14.78, 1.99], ["N", 2.13, -6.34, 11.87], ["N", 4.17, -14.74, -5.96], ["Si", 4.23, -16.75, 2.48], ["Si", -2.15, -10.33, -1.84], ["Si", 0.0, -10.29, -0.22], ["Si", 4.18, -14.76, 7.63], ["Si", 2.31, -8.39, 0.18], ["Si", 2.08, -8.63, 3.51], ["Mo", 2.09, -14.74, -1.97], ["Mo", 4.18, -14.73, -3.86], ["Mo", 4.19, -14.87, -0.09], ["Mo", 2.12, -14.69, 1.99], ["Mo", 2.1, -18.99, 6.15], ["Mo", 4.22, -18.98, 4.0], ["Mo", 2.09, -12.72, -4.0], ["Mo", 0.0, -12.7, -2.04], ["Mo", 6.2, -16.89, -0.03], ["Mo", 6.33, -16.86, 3.8], ["Mo", 4.21, -16.86, 6.06], ["Mo", 6.3, -14.75, -1.88], ["Mo", -2.19, -8.3, 0.18], ["Mo", -2.03, -8.45, 3.79], ["Mo", 6.35, -14.64, 2.05], ["Mo", 4.19, -12.65, -5.8], ["Mo", -2.12, -12.61, 8.02], ["Mo", 6.28, -12.64, -4.03], ["Mo", 4.18, -12.7, -2.1], ["Mo", -4.19, -12.66, 2.08], ["Mo", -2.06, -12.67, 0.03], ["Mo", -2.05, -12.64, 3.87], ["Mo", 6.3, -19.1, 1.99], ["Mo", -0.02, -10.63, -3.93], ["Mo", -2.05, -10.51, 1.91], ["Mo", -2.11, -14.78, 5.97], ["Mo", 0.04, -14.73, 4.09], ["Mo", 0.0, -14.72, 7.88], ["Mo", -4.24, -8.36, -2.1], ["Mo", 0.04, -12.67, 2.09], ["Mo", 2.13, -12.73, 0.14], ["Mo", 2.11, -12.61, 3.82], ["Mo", 0.01, -12.65, 5.9], ["Mo", 2.02, -10.38, -1.68], ["Mo", 4.15, -10.65, -3.96], ["Mo", 4.34, -10.59, 0.01], ["Mo", 2.11, -10.56, 1.7], ["Mo", 2.13, -14.74, 6.22], ["Mo", 4.21, -14.7, 4.1], ["Mo", 0.03, -8.36, -2.24], ["Mo", 4.22, -12.62, 2.05], ["Mo", 6.33, -12.6, 0.15], ["Mo", 6.31, -12.63, 3.89], ["Mo", 4.19, -12.65, 5.99], ["Mo", 6.31, -10.53, -1.89], ["Mo", 8.41, -10.57, -3.97], ["Mo", 8.46, -10.54, 0.01], ["Mo", 6.34, -10.54, 1.93], ["Mo", 6.24, -14.76, 6.27], ["Mo", 8.37, -14.76, 4.0], ["Mo", 6.28, -8.43, -3.95], ["Mo", 4.14, -8.44, -2.14], ["Mo", 8.39, -12.65, 2.09], ["Mo", 0.03, -6.22, 4.01], ["Mo", 10.52, -12.64, 3.94], ["Mo", 8.4, -12.62, 5.85], ["Mo", -2.11, -10.53, 6.09], ["Mo", -0.04, -10.6, 3.85], ["Mo", -0.03, -10.52, 7.81], ["Mo", 8.4, -16.89, 5.92], ["Mo", 0.01, -8.42, 2.06], ["Mo", 0.12, -8.4, 5.97], ["Mo", -2.12, -6.33, -1.88], ["Mo", 2.11, -12.53, 8.01], ["Mo", -0.09, -6.37, -0.15], ["Mo", 8.41, -12.68, -2.08], ["Mo", 2.09, -10.43, 6.01], ["Mo", 4.23, -10.61, 4.19], ["Mo", 4.19, -10.48, 7.84], ["Mo", 2.11, -10.52, 9.94], ["Mo", 4.21, -8.45, 2.14], ["Mo", 6.33, -8.47, 0.2], ["Mo", 6.28, -8.44, 3.86], ["Mo", 4.09, -8.43, 5.95], ["Mo", 2.08, -6.43, -1.82], ["Mo", 6.28, -12.56, 8.07], ["Mo", 4.24, -6.36, -0.18], ["Mo", 2.11, -6.39, 1.93], ["Mo", 6.32, -10.51, 6.11], ["Mo", 8.43, -10.59, 4.17], ["Mo", 8.39, -10.57, 7.93], ["Mo", 4.18, -4.19, -2.07], ["Mo", 8.41, -8.44, 2.04], ["Mo", 10.54, -8.43, 0.15], ["Mo", 4.23, -18.87, -0.12], ["Mo", 2.11, -19.06, 2.0], ["Mo", 6.3, -6.36, -1.94], ["Mo", 10.51, -12.68, 8.11], ["Mo", 8.4, -6.35, -0.12], ["Mo", 6.3, -6.36, 2.01], ["Mo", 10.51, -10.61, 6.07], ["Mo", -4.2, -14.81, 4.11], ["Mo", 6.3, -21.11, 3.91], ["Mo", 2.09, -14.76, -6.16], ["Mo", 0.06, -4.2, 2.14], ["Mo", 2.1, -4.27, 0.06], ["Mo", 2.14, -4.18, 3.92], ["Mo", 10.55, -10.49, 1.88], ["Mo", 10.5, -14.8, 6.18], ["Mo", 2.11, -8.41, 7.98], ["Mo", 0.0, -2.1, -0.04], ["Mo", 8.4, -8.44, -2.13], ["Mo", 2.12, -6.42, 6.07], ["Mo", 4.24, -6.24, 3.98], ["Mo", -2.05, -16.83, 3.99], ["Mo", 2.1, -6.32, 9.8], ["Mo", 4.24, -4.23, 2.12], ["Mo", -0.02, -14.76, -3.83], ["Mo", -0.01, -14.8, -0.11], ["Mo", -2.08, -14.69, 1.8], ["Mo", 4.23, -8.43, 10.11], ["Mo", 6.33, -8.43, 8.05], ["Mo", -2.1, -12.66, -4.12], ["Mo", -4.18, -12.72, -2.08], ["Mo", 0.07, -16.87, 2.16], ["Mo", 2.25, -16.88, 0.04], ["Mo", 2.13, -16.86, 3.81], ["Mo", 0.04, -16.86, 6.07], ["Mo", 4.18, -16.87, -5.98], ["Mo", -4.19, -10.55, -3.76], ["Mo", -4.07, -10.52, -0.29], ["Mo", 4.23, -16.86, -2.02]]}, "notes_on_the_results": {"doubts": ["The perfect crystal should give zero, but gives 7.0 µΩ·cm in PBEsol, as the fit can take low transitions between a crystal's own bands for scattering, and a distorted host may truly scatter. This value may be too high by about as much.", "Even with no defects, the shaken crystal's atoms ended 0.11 Å (rms) from the sites that another functional gave, so the host is unstable, or its structure depends on the functional. Its own distortion is in these values and in the perfect crystal's.", "Even the perfect crystal changed its shape by 3% as it relaxed, from the one that another functional gave, and so may no longer have the named structure."]}, "run_times": ["relaxations with the learned potential PET-MAD, and not DFT, 4 runs (192 atoms): 38 to 137 s each on 4 vCPUs (AMD EPYC).", "PBEsol relaxation, in VASP, 7 runs (192 atoms): 639 to 7,811 s each on 32 vCPUs (AMD EPYC, Intel Xeon).", "r²SCAN single point with optical matrix elements, in VASP, 6 runs (192 atoms): 1,246 to 2,560 s each on 32 vCPUs (AMD EPYC, Intel Xeon).", "PBEsol single point with optical matrix elements, in VASP, 6 runs (192 atoms): 1,261 to 2,075 s each on 32 vCPUs (AMD EPYC).", "LDA single point with optical matrix elements, in VASP, 6 runs (192 atoms): 1,019 to 2,124 s each on 32 vCPUs (AMD EPYC, Intel Xeon)."]}